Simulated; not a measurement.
{"formula": "SrRuIrO6", "space_group": "P312", "property": "infrared spectrum", "method": {"name": "r²SCAN, from the harmonic vibrations at Γ and the Born charges, with those charges from Berry phases, and with the electronic permittivity in HSE06", "program": "dft", "known_error": "In our tests of r²SCAN on 200 measured infrared and Raman lines of 41 crystals, half of the frequencies were within 1.6% and nine in ten within 7%, soft ones worst, but no intensity was compared with a measurement; none of those tests was on a magnet."}, "notes": ["In our tests HSE06's electronic permittivity was 5% below the measured one in MnO, and 7 to 25% below PBEsol+U's in four oxides.", "By symmetry, the optical modes are 3A1, seen in Raman spectra alone; 5A2, seen in infrared spectra alone; and 8E, seen in both Raman and infrared spectra.", "Only a few kinds of bond are examined in naming a mode's motion, so it may also stretch others.", "The lines are at their harmonic, transverse frequencies. Stability away from Γ wasn't calculated. Intensities are areas, averaged over directions and for a mole of the formula as it's written. A relative one has the largest as 100, and is null where symmetry forbids the line. Brackets give the direction of the field that is absorbed. Only the main shares of the kinetic energy are given.", "The remaining notes are on the crystal's structure and ground state.", "The ground state's two gaps alone don't show whether spin–orbit coupling has inverted the bands.", "With spin–orbit coupling a gap in r²SCAN is usually too narrow, unless the bands are inverted, so it needn't be nearer the real one than the gap without.", "The magnetic orders were compared without spin–orbit coupling, which is strong on Ru and Ir, and can change which is lowest.", "r²SCAN can choose the wrong magnetic order, or give one to a crystal that really has none."], "caution": "Some of these results are doubtful; see the notes after them.", "values": {"infrared_active_lines": 13, "strongest_line_cm-1": 546, "its_intensity_km_per_mol": 5514, "total_intensity_km_per_mol": 9828, "highest_polar_longitudinal_frequency_cm-1": 687, "lines": [{"frequency_cm-1": 120, "symmetry": "A2 (∥ c)", "relative_intensity": 3, "raman_active": false, "kinetic_energy": "Sr 66%, O 24%"}, {"frequency_cm-1": 120, "symmetry": "E (⊥ c)", "relative_intensity": 3, "raman_active": true, "kinetic_energy": "Sr 81%"}, {"frequency_cm-1": 183, "symmetry": "A2 (∥ c)", "relative_intensity": 0, "raman_active": false, "kinetic_energy": "Ru 58%, Ir 32%"}, {"frequency_cm-1": 214, "symmetry": "E (⊥ c)", "relative_intensity": 1, "raman_active": true, "kinetic_energy": "O 76%, Ru 15%"}, {"frequency_cm-1": 233, "symmetry": "A2 (∥ c)", "relative_intensity": 0, "raman_active": false, "kinetic_energy": "O 76%"}, {"frequency_cm-1": 298, "symmetry": "E (⊥ c)", "relative_intensity": 10, "raman_active": true, "kinetic_energy": "O 88%"}, {"frequency_cm-1": 306, "symmetry": "E (⊥ c)", "relative_intensity": 1, "raman_active": true, "kinetic_energy": "O 37%, Ir 32%, Ru 30%"}, {"frequency_cm-1": 325, "symmetry": "A1", "relative_intensity": null, "raman_active": true, "kinetic_energy": "O 100%"}, {"frequency_cm-1": 482, "symmetry": "E (⊥ c)", "relative_intensity": 41, "raman_active": true, "kinetic_energy": "O 90%", "motion": "stretches Ir–O"}, {"frequency_cm-1": 499, "symmetry": "E (⊥ c)", "relative_intensity": 2, "raman_active": true, "kinetic_energy": "O 99%", "motion": "stretches Ru–O"}, {"frequency_cm-1": 508, "symmetry": "A2 (∥ c)", "relative_intensity": 4, "raman_active": false, "kinetic_energy": "O 90%", "motion": "stretches Ru–O"}, {"frequency_cm-1": 546, "symmetry": "E (⊥ c)", "relative_intensity": 100, "raman_active": true, "kinetic_energy": "O 92%", "motion": "stretches Ru–O and Ir–O"}, {"frequency_cm-1": 552, "symmetry": "A2 (∥ c)", "relative_intensity": 13, "raman_active": false, "kinetic_energy": "O 82%", "motion": "stretches Ir–O"}, {"frequency_cm-1": 579, "symmetry": "E (⊥ c)", "relative_intensity": 0, "raman_active": true, "kinetic_energy": "O 93%", "motion": "stretches Ir–O"}, {"frequency_cm-1": 632, "symmetry": "A1", "relative_intensity": null, "raman_active": true, "kinetic_energy": "O 100%", "motion": "stretches Ru–O and Ir–O"}, {"frequency_cm-1": 658, "symmetry": "A1", "relative_intensity": null, "raman_active": true, "kinetic_energy": "O 100%"}]}, "structure": {"cell": {"a": 5.259, "c": 5.211}, "sites": [["Sr", "1a", 0, 0, 0], ["Ru", "1d", "1/3", "2/3", 0.5], ["Ir", "1f", "2/3", "1/3", 0.5], ["O", "6l", 0.0018, 0.3832, 0.7017]], "relaxed_in": "r²SCAN", "starting_structure": "a calculated one from the Alexandria database"}, "ground_state": {"method": "r²SCAN", "program": "dft", "energy_above_hull_meV_per_atom": 14, "magnetic_order": "antiferromagnetic"}, "notes_on_the_results": {"notes": ["The Born charges, as means over directions and each element's atoms, are 2.81 for Sr, 5.44 for Ru, 5.53 for Ir and −2.30 for O. A line's dipole needn't follow from the mean Born charges, since their principal values run from 2.81 to 6.75 for Ru, from 2.26 to 7.17 for Ir and from −4.18 to −0.80 for O.", "Spin–orbit coupling more than halves the gap in r²SCAN, so these values, which leave it out, may be far off.", "The remaining notes are on the crystal's structure and ground state.", "Without a U, the gap in r²SCAN of a compound with moments on an open d shell can be several times too narrow."]}, "run_times": {"this_property": ["r²SCAN finite-difference Γ-point phonons with their ground state (18 atoms, 196 k-points, spin-polarised): 3.3 min on 16 vCPUs (AMD EPYC).", "r²SCAN single point with Berry-phase polarisation, 10 runs (18 atoms, 196 k-points, spin-polarised): 9 to 53 s each on 16 vCPUs, summing to 5.1 min.", "HSE06 single point (18 atoms, 48 k-points, spin-polarised): 53 s on 16 vCPUs (Intel Xeon).", "HSE06 DFPT permittivity and Born charges with their ground state (18 atoms, 48 k-points, further k-points of its own for the field's response, spin-polarised): 4.8 min on 32 vCPUs (Intel Xeon).", "Together these used 5.1 vCPU-hours."]}}